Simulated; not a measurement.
{"property": "XPS core-level shifts at a defect", "host": "bulk 2H-WSe₂", "formula": "WSe2", "space_group": "P6_3/mmc", "defect": "Cl on a site of Se next to N on a site of Se", "symbol": "Cl_Se–N_Se(0)", "charge": 0, "series": ["Core-level shifts of Cl in bulk 2H-WSe₂", "Core-level shifts of N in bulk 2H-WSe₂", "Core-level shifts of the host's atoms around a guest on a site of Se next to N on a site of Se in bulk 2H-WSe₂"], "method": "Every value is calculated by DFT, and not measured, in the plane-wave PAW program VASP 6.6.1. The cell has 120 sites, on the measured lattice (Schutte et al., Journal of Solid State Chemistry, 1987, doi:10.1016/0022-4596(87)90057-0), with one mean-value k-point, a cutoff of 410 eV and the PAW files Cl_GW, N, Se_GW and W_sv. The start is the lowest state of this charge in an earlier search of many sites, shapes and spins, in r²SCAN and HSE06. Its relaxation is in the meta-GGA r²SCAN, as a closed shell. That state's bonds, charges and core levels are used to choose at most three atoms, within 5.5 Å of the defect. On that structure, r²SCAN, the screened hybrid HSE06 and the GGA PBEsol give each one's binding energy as the difference of two total energies (ΔSCF), without and with a whole core hole. Its electron leaves the cell, the valence electrons relax, and the atoms and the other core electrons are held. The hole has no spin, and there is no spin–orbit coupling. Such an energy holds a constant of the PAW file, so only its shift is given, from a reference in the same supercell. Our own code aligns each cell with the perfect one by its far atoms' core levels, and takes out the potential of a charged defect's images, as Kumagai and Oba's point charges (Phys. Rev. B 89, 195205) in the crystal's calculated static permittivity. Bader charges are from critic2, with the smooth valence density summed in the whole density's basins, so they can differ from all-electron ones. The warm-ups start from neutral atoms' density, which in a charged cell draws a harmless warning from VASP's mixer (BRMIX).", "definitions": "A positive shift is to a higher binding energy. It's that between two peaks of one sample, with one Fermi level, in the limit of few defects. A defect that moves the Fermi level also moves all the peaks together, which isn't counted. A charged defect's own potential is counted, with no screening by free carriers or by a nearby defect of the other sign. The initial-state part is from the Kohn–Sham core level in the ground state, and the screening part is the rest, which is negative where the electrons screen the hole better than at the reference. The final state is the one that an SCF with a closed shell reached, and there are no satellites, widths or intensities. Few atoms lie beside a dilute defect, so a shift doesn't show that its peak could be seen. A small v is a vacancy.", "lab_check": "This method missed its lab check, whose mark was a mean miss of 25%. On 36 shifts of a host's atom with one or two known bonds changed, r²SCAN's mean miss was 0.63 eV, or 56% of the measured shifts' mean size (59% in HSE06 and 52% in PBEsol). Of the 34 that were measured at 0.3 eV or more, it gave 33 the right sign and 1 almost no shift, but it gave the smaller shift of Si–H in silicon the wrong sign. All are lines of O, C, Si, Ge or As, so no metal's line was checked, and none was measured at a lone defect in a bulk crystal. They are of the same bond at a surface, at an interface or in a film, where its strain, screening and charge differ. Our shift was too large in 13 of the 14 where our defect was charged (mostly O–H), and too small in 15 of the 22 where it was neutral. On 6 shifts between two forms of a guest, mostly in heavily doped or implanted samples, r²SCAN's mean miss was 2.55 eV (89%), with every sign right. Most of that miss is from two shifts in SiO₂ between forms of opposite charge, which it made about 2.5 times too large.", "known_error": "In our tests in r²SCAN, a cell about twice as large moved 35 shifts at 16 charged defects by a mean 0.02 eV (1.5% of their mean size) and at most 0.08, and 12 shifts at 6 neutral ones by a mean 0.04 eV (6%) and at most 0.15, at a deep defect in silicon. A cutoff of 600 eV with harder PAW files for the light elements moved 20 shifts by a mean 0.01 eV (0.7%). Like atoms' core levels in the perfect cells differ by up to 0.04 eV, and mostly by under 0.01, so a shift of under 0.1 eV means little. Searching 61 defects again, with three times the random moves, found a lower state at 7 of their 183 stable charges (4%).", "lines": [{"line": "Cl 2p", "atom": "Cl1", "which": "the defect's own Cl", "neighbours_in_r²SCAN": "3 W at 2.54 to 2.55 Å, 1 N at 2.76 Å and 6 Se at 3.27 to 3.28 Å", "Bader_charge_in_r²SCAN_e": -0.55, "against": "the line of Cl_Se(+1) in the same crystal", "shift_eV": {"r²SCAN": -1.07, "HSE06": -1.11, "PBEsol": -1.05}, "agreement_between_methods": "The three methods agree on the sign. They span 0.06 eV, or 6% of their mean size.", "parts_in_r²SCAN_eV": {"initial_state": -0.99, "screening": -0.08}, "alignment_and_images_included_in_r²SCAN_eV": -0.3, "reference_sites_in_r²SCAN": [{"neighbours": "3 W at 2.47 Å", "Bader_charge_e": -0.56}]}, {"line": "N 1s", "atom": "N2", "which": "the defect's own N", "neighbours_in_r²SCAN": "3 W at 2.00 Å", "Bader_charge_in_r²SCAN_e": -1.27, "against": "the line of N_Se(-1) in the same crystal", "shift_eV": {"r²SCAN": 0.64, "HSE06": 0.65, "PBEsol": 0.61}, "agreement_between_methods": "The three methods agree on the sign. They span 0.04 eV, or 6% of their mean size.", "parts_in_r²SCAN_eV": {"initial_state": 0.59, "screening": 0.05}, "alignment_and_images_included_in_r²SCAN_eV": 0.24, "reference_sites_in_r²SCAN": [{"neighbours": "3 W at 2.02 Å", "Bader_charge_e": -1.25}]}, {"line": "W 4f", "atom": "W3", "which": "the W whose bonds the defect changes most, or one of several such, which is on or near a site of its own, 2.0 Å from the nearest part of the defect", "neighbours_in_r²SCAN": "1 N at 2.00 Å, 4 Se at 2.52 to 2.54 Å and 1 Cl at 2.54 Å", "Bader_charge_in_r²SCAN_e": 1.36, "against": "the line of W in the perfect crystal", "shift_eV": {"r²SCAN": 0.38, "HSE06": 0.41, "PBEsol": 0.34}, "agreement_between_methods": "The three methods agree on the sign. They span 0.07 eV, or 19% of their mean size.", "parts_in_r²SCAN_eV": {"initial_state": 0.36, "screening": 0.02}, "alignment_and_images_included_in_r²SCAN_eV": -0.06, "reference_sites_in_r²SCAN": [{"neighbours": "6 Se at 2.52 to 2.53 Å", "Bader_charge_e": 1.1}]}], "structure_in_r²SCAN": {"shape": "One Cl lies on a 3-fold site of Se, with 3 W at 2.54 to 2.55 Å, 1 N at 2.76 Å and 6 Se at 3.27 to 3.28 Å. One N lies 0.77 Å from a 3-fold site of Se, with 3 W at 2.00 Å. Those two atoms are 2.76 Å apart.", "largest_force_eV_per_Å": 0.03, "triplet_above_the_closed_shell_at_this_structure_and_k_point_eV": 1.21, "nearest_and_most_shifted_atoms": {"columns": "atom, x, y and z (Å from the defect's middle), Bader charge (e), and initial-state shift (eV; Cl 2p, N 1s, Se 3d and W 4f) from its own site in the perfect crystal, or for one of the defect's own atoms from its reference", "rows": ["Cl1 0.000 0.001 1.378 -0.55 -0.99", "N2 0.000 -0.001 -1.378 -1.27 +0.59", "W3 -1.533 -0.885 -0.449 +1.36 +0.36", "W4 1.533 -0.888 -0.449 +1.36 +0.36", "W5 -0.003 1.772 -0.451 +1.36 +0.36", "Se6 1.617 2.835 1.185 -0.56 +0.01", "Se7 3.266 -0.015 1.186 -0.56 +0.01", "Se8 -1.646 -2.821 1.187 -0.56 +0.01", "Se9 -3.266 -0.014 1.186 -0.56 +0.01", "Se10 -1.622 2.839 1.185 -0.56 +0.01", "Se11 1.648 -2.823 1.185 -0.56 +0.01", "Se12 3.198 -0.025 -2.136 -0.54 +0.05", "Se13 1.577 2.781 -2.137 -0.54 +0.05", "Se14 -1.620 -2.759 -2.135 -0.54 +0.04", "Se15 -3.199 -0.024 -2.135 -0.54 +0.04", "Se16 1.624 -2.763 -2.135 -0.54 +0.04", "Se17 -1.582 2.788 -2.136 -0.54 +0.04"]}, "references": {"Cl_Se(+1)": "One Cl lies on a 3-fold site of Se, with 3 W at 2.47 Å.", "N_Se(-1)": "One N lies 0.70 Å from a 3-fold site of Se, with 3 W at 2.02 Å."}, "primitive_cell_Å": ["3.2820 0.0000 0.0000", "-1.6410 2.8423 0.0000", "0.0000 0.0000 12.9600"], "supercell_matrix": [[0, -4, 0], [1, 0, 1], [-5, -3, 0]], "nearest_image_Å": 13.1}, "run_times": ["r²SCAN relaxation in VASP, with core levels and a triplet's single point, 3 runs (120 atoms): 685 to 991 s each on 16 vCPUs (AMD EPYC).", "r²SCAN relaxation of the perfect cell in VASP, with core levels (120 atoms): 370 s on 16 vCPUs (AMD EPYC).", "r²SCAN single point in VASP, and its Bader charges in critic2, 4 runs (120 atoms): 210 to 420 s each on 16 vCPUs (AMD EPYC).", "r²SCAN single points without a core hole and with each, in VASP, from a semilocal warm-up, 5 runs (120 atoms): 306 to 1,708 s each on 16 vCPUs (AMD EPYC).", "HSE06 single point without a core hole, in VASP, from a semilocal warm-up, 4 runs (120 atoms): 1,590 to 2,117 s each on 16 vCPUs (AMD EPYC, Intel Xeon).", "HSE06 single point with a core hole, in VASP, from a semilocal warm-up, 7 runs (120 atoms): 1,050 to 1,933 s each on 16 vCPUs (AMD EPYC, Intel Xeon).", "PBEsol single points without a core hole and with each, in VASP, from a semilocal warm-up, 5 runs (120 atoms): 175 to 475 s each on 16 vCPUs (AMD EPYC, Intel Xeon).", "PBEsol single point without a core hole, in VASP, from a semilocal warm-up (120 atoms): 175 s on 16 vCPUs (AMD EPYC)."]}